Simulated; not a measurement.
{"formula": "CaCu3Al2", "space_group": "Cmcm", "property": "relaxed structure and formation energy", "method": {"name": "r²SCAN", "program": "dft", "known_error": "On alloys and other crystals with few anions or none in our tests, it missed measured formation enthalpies by 0.05 eV per atom and volumes by 1.5% on average. Its competing phases and elements may have used any of our builds. Put on one zero, their energies agreed within 0.13 meV per atom in nine of ten, but about one magnetic run in fifty ended in another state."}, "notes": ["A learned potential took the relaxation's first steps, and DFT finished it. No distortion of lower symmetry was looked for, except any that an order of spins or orbitals brings, so the crystal may be unstable against one.", "The hull is built from a list of measured and predicted phases of these elements, in the same method. Most of those were relaxed by a learned potential and then loosely by DFT, which in a few left the potential's cell as it was.", "In our tests the cohesive energies of 22 transition metals missed by 0.4 eV per atom on average, and a compound carries its elements' errors in proportion.", "The states at the Fermi level are averaged over about 0.1 eV.", "A label such as Cu1 counts that element's sites, in the structure's order.", "The formation energy is relative to fcc Ca, fcc Cu and fcc Al."], "structure": {"cell": {"a": 9.731, "b": 8.12, "c": 5.16}, "sites": [["Ca", "4c", 0, 0.1894, 0.25], ["Cu", "4c", 0, 0.5685, 0.25], ["Cu", "8g", 0.1918, 0.7673, 0.25], ["Al", "8e", 0.2856, 0, 0]], "relaxed_in": "r²SCAN", "before_relaxation": {"source": "a calculated one from the Alexandria database", "space_group": "Cmcm", "cell": {"a": 9.79, "b": 8.125, "c": 5.245}, "sites": [["Ca", "4c", 0, 0.1855, 0.25], ["Cu", "4c", 0, 0.5649, 0.25], ["Cu", "8g", 0.1886, 0.77, 0.25], ["Al", "8e", 0.2856, 0, 0]]}}, "values": {"formation_energy_eV_per_atom": -0.274, "energy_above_hull_meV_per_atom": 37, "cohesive_energy_eV_per_atom": 3.77, "band_gap_eV": 0.0, "states_at_fermi_level_per_eV_per_atom": 0.36, "unenhanced_sommerfeld_coefficient_mJ_per_K2_per_mol_of_atoms": 0.84, "density_g_per_cm3": 4.64, "volume_Å3_per_atom": 16.99, "magnetic_order": "none", "dimensions_of_bonding": 3, "is_polar": false, "nearest_neighbours_Å": {"Cu–Al": 2.46, "Cu–Cu": 2.47, "Ca–Cu": 3.06}, "neighbours": {"Ca": "11 Cu (9 at 3.06 to 3.24 and 2 at 3.90 Å) and 8 Al (4 at 3.43 and 4 at 3.52 Å)", "Cu1": "4 Cu (2 at 2.47 and 2 at 2.81 Å), 4 Al at 2.52 Å and 3 Ca (1 at 3.08 and 2 at 3.24 Å)", "Cu2": "4 Al (2 at 2.46 and 2 at 2.53 Å), 3 Cu (1 at 2.47 and 2 at 2.83 Å) and 4 Ca (1 at 3.06, 2 at 3.20 and 1 at 3.90 Å) [2 more Cu at 3.73 to 3.87 Å]", "Al": "6 Cu (2 at 2.46, 2 at 2.52 and 2 at 2.53 Å), 2 Al at 2.58 Å and 4 Ca (2 at 3.43 and 2 at 3.52 Å) [distorted icosahedron]"}, "lowest_mixture_of_other_formulas": [{"formula": "CaCu2Al", "space_group": "P6_3/mmc", "share_of_atoms": 0.5, "formation_energy_eV_per_atom": -0.279, "structure_is_from": "Alexandria"}, {"formula": "CaCu6Al5", "space_group": "Fddd", "share_of_atoms": 0.5, "formation_energy_eV_per_atom": -0.342, "structure_is_by_analogy": true}], "energy_above_that_mixture_meV_per_atom": 37}, "notes_on_the_results": {"notes": ["Another structure of this formula, one built by analogy with a form of CeCu₃Al₂, in space group Cmmm, lies 24 meV per atom below the crystal. That structure has a formation energy of −0.298 eV per atom and 16.0 Å³ per atom, and is listed with 6 atoms in its primitive cell. On its own mesh of k-points, that structure's gap is zero in r²SCAN.", "No lower state came from starting with parallel spins."]}, "run_times": {"relaxation_and_ground_state": ["The learned potential PET-MAD, first guess at the structure, which DFT may not use (12 atoms): 24 s on 4 vCPUs (AMD EPYC).", "r²SCAN single point, 4 runs (12 atoms): from 18 s (48 k-points, spin-polarised) to 29 s (180 k-points, spin-polarised, light settings) on 4 vCPUs (Intel Xeon), summing to 92 s.", "r²SCAN single point (12 atoms, 448 k-points): 21 s on 16 vCPUs (Intel Xeon).", "r²SCAN relaxation (12 atoms, 192 k-points, 6 steps): 15 s on 16 vCPUs (Intel Xeon).", "r²SCAN single point with band energies (12 atoms, 216 k-points, bands at 185 k-points): 20 s on 16 vCPUs (Intel Xeon).", "Together these used 23 vCPU-minutes."]}}